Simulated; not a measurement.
{"formula": "MoPt2GeSi2", "space_group": "Pmc2_1", "property": "optical response and colour of a metal", "method": {"name": "r²SCAN", "program": "dft", "known_error": "In our tests on 21 metals, its reflectance near 633 nm missed the measured one by 4 percentage points in the median, but by 19 to 28 in copper, TiN and AuAl₂, and in an earlier test by 38 in VN."}, "notes": ["The spectrum is that of independent particles, without local fields or spin–orbit coupling. The free electrons' damping isn't calculated, but taken as 0.1 eV. The transitions between bands are smeared by 0.1 eV, and their lifetimes, which would smooth peaks and dips, are left out.", "A reflectance is a flat surface's at normal incidence, and the colour is that of its mirror reflection in daylight. They and ε are means over polarisations. The film is free-standing and has that mean ε, and the sunlight is AM1.5G. The sphere is far smaller than the wavelength, and a value for a range is a mean over photon energy.", "The lowest plasmon is taken as the first energy at which ε₁ rises through zero with an ε₂ under 2, or under 5 if that zero is sharp. The strongest peak of energy loss can lie far higher. Over 8 eV ε₁ often grazes zero, so the plasmon can be many eV wide, and another zero could have counted. Its energy hasn't been tested against measurement."], "structure": {"cell": {"a": 3.541, "b": 9.236, "c": 5.542}, "sites": [["Mo", "2a", 0, 0.1087, 0], ["Pt", "2a", 0, 0.2216, 0.4933], ["Pt", "2b", 0.5, 0.4731, 0.4954], ["Ge", "2b", 0.5, 0.0657, 0.6732], ["Si", "2a", 0, 0.3735, 0.8434], ["Si", "2b", 0.5, 0.28, 0.1835]], "relaxed_in": "r²SCAN", "starting_structure": "a calculated one from the Open Quantum Materials Database"}, "values": {"unscreened_plasma_energy_of_free_electrons_eV": 3.51, "least_unscreened_plasma_energy_over_polarisations_eV": 2.38, "polarisation_of_plasmon_and_onset": "along a", "lowest_plasmon_eV": 20.64, "interband_onset_eV": null, "reflectance_percent": {"450 nm": 46, "550 nm": 44, "633 nm": 47, "650 nm": 48}, "permittivity_at_633_nm": {"ε1": 11, "ε2": 18}, "interband_ε2": {"0.5 eV": 20, "0.75 eV": 9.6, "1 eV": 8.4, "1.25 eV": 11, "1.5 eV": 16, "2 eV": 18, "3 eV": 17, "5 eV": 14}, "colour_CIELAB": {"L*": 73, "a*": 2, "b*": -1, "C*": 2}, "sunlight_absorbed_by_an_opaque_piece_percent": 53, "daylight_through_a_10_nm_film_percent": 26, "width_of_hyperbolic_range_eV": 0.08, "absorption_of_a_small_sphere_in_water_um2_per_um3": {"400 to 700 nm": 8.9, "700 to 1350 nm": 4.1}, "mean_interband_ε2_from_800_to_2500_nm": 11}, "ground_state": {"method": "r²SCAN", "program": "dft", "energy_above_hull_meV_per_atom": 5, "magnetic_order": "none"}, "notes_on_the_results": {"notes": ["The free electrons' plasma energy is 3.51 eV (4.2 along a, 2.4 along b and 3.7 along c). The plasmon is given for light polarised along a, where the crystal conducts best. That polarisation's ε₁ first rises through zero at 1.00 eV, but with an ε₂ of 9.6 that is too damped to count as a plasmon. The lowest zero that is sharp, or has little loss, is the plasmon at 20.64 eV.", "Up to 8 eV, the mean ε₂ of the transitions between bands has a local peak of 20 at 1.8 eV. For light polarised along a, the ε₂ of the transitions between bands is already over 1 at 0.3 eV, the lowest energy that is looked at, so no onset is given. A clear window, in which it stays under 1 just above the plasmon, is looked for only where the plasmon lies under 5 eV.", "At 633 nm, depending on the polarisation, it reflects 43% along a, 52% along b and 46% along c, a contrast of 8 points by the unrounded values.", "Between 0.5 and 5 eV, a small sphere of it in water absorbs with its most prominent peak at 0.92 eV, where its cross-section for each volume is 6.3 μm² per μm³ and ε is −4.1 + 11i for the polarisation that absorbs most. By 5 eV that cross-section has risen further, to 35. The sphere's plasmon needs ε₁ near −3.5 and a small ε₂.", "From 0.71 eV to 0.79 eV the crystal is hyperbolic: ε₁ is negative for one polarisation and positive for another, and in both larger in size than ε₂. The loss matters least at 0.74 eV, where ε is −18 + 15i along a, 15 + 13i along b and −6.3 + 11i along c. Its lower end is set by the positive ε₁, and just beyond it ε is 13 + 13i along b. Its upper end is set by the negative ε₁, and just beyond it ε is −12 + 13i along a."]}, "run_times": {"this_property": ["r²SCAN single point with independent-particle optics (12 atoms, 324 k-points, 162-point k-mesh for the optics, 159 bands, k·p interpolation between the k-points): 3.2 min on 4 vCPUs (Intel Xeon)."]}}